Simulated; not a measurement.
{"formula": "Ca2TeO5", "space_group": "C2/c", "property": "orbital make-up of the electronic states", "method": {"name": "r²SCAN, with Löwdin's projections of the states", "program": "our DFT code", "known_error": "In our tests on 61 crystals, our DFT code and VASP agreed within 0.05 eV on a centre and 1 point on a share nine times in ten, but another choice of orbitals often changes a share by 10 to 60% of itself, and typically moves a centre by 0.1 eV, or by 0.3 for an early metal's d and 0.7 for a metal's p."}, "notes": ["Our DFT code projects the states on free atoms' orbitals, made orthogonal by Löwdin's method, and our own script averages over energy, so counts and shares are approximate.", "A shell's centre is the mean energy of the middle 80% of its filled states, over all its element's atoms, and its marks are the means around their 10% and 90% points. Its count includes its share of the bonds, so a formally empty shell has one too.", "What a shell has below the lowest energy that is counted, as in the 2s bands of N, O and F, is left out, so its count can be short.", "Energies are from the valence-band top, and states are counted down to −12 eV, or −17 for Te 5s. A shell may have gaps between its marks, so its centre is a mean and needn't be a level. Weight in a distant band can pull a mark far out, and the centre too.", "The shares of the highest filled and the lowest empty state are means over any states that are degenerate with them. Those within 0.3 eV can differ, since a flatter band nearby can outweigh that state.", "The rest of the states lies in shells that aren't named, such as most elements' outer s, or in no orbital, as between the atoms. Most metals' empty p shells aren't projected on, so their neighbours' counts and shares take in part of that weight.", "The empty d shell of Ca is projected on for the shares, and not for the counts.", "The d shell of Ca is wide enough to take in part of the neighbours' states, so its weight in the filled states can be too high.", "These states are calculated without spin–orbit coupling, which would split Te 5p.", "The remaining notes are on the crystal's structure and ground state.", "The gap in r²SCAN is typically 20 to 30% too narrow, by our tests."], "values": {"filled_shells": {"Te 5s": {"electrons_per_atom": 0.7, "centre_eV": -9.34, "lower_mark_eV": -10.1, "upper_mark_eV": -7.2}, "Te 5p": {"electrons_per_atom": 1.2, "centre_eV": -5.26, "lower_mark_eV": -7.4, "upper_mark_eV": -3.9}, "O 2p": {"electrons_per_atom": 5.2, "centre_eV": -2.26, "lower_mark_eV": -5.4, "upper_mark_eV": -0.7}}, "shares_within_0.3_eV_of_the_valence_band_top_percent": {"O 2p": 96, "Ca 3d": 2, "the rest": 1}, "shares_within_0.3_eV_of_the_conduction_band_bottom_percent": {"O 2p": 37, "Te 5s": 27, "Ca 3d": 4, "the rest": 32}, "shares_of_the_highest_filled_state_percent": {"O 2p": 98, "Ca 3d": 1, "the rest": 1}, "shares_of_the_lowest_empty_state_percent": {"O 2p": 33, "Te 5s": 25, "Ca 3d": 3, "the rest": 39}}, "structure": {"cell": {"a": 11.067, "b": 5.427, "c": 7.504, "beta": 109.69}, "sites": [["Ca", "8f", 0.173, 0.4729, 0.3352], ["Te", "4a", 0, 0, 0], ["O", "4e", 0, 0.1249, 0.25], ["O", "8f", 0.1311, 0.2331, 0.0279], ["O", "8f", 0.1338, 0.2392, 0.6007]], "relaxed_in": "r²SCAN", "starting_structure": "a calculated one from the Alexandria database"}, "ground_state": {"method": "r²SCAN", "program": "our DFT code", "energy_above_hull_meV_per_atom": 8, "magnetic_order": "none"}, "notes_on_the_results": {"notes": ["The remaining notes are on the crystal's structure and ground state.", "Another structure of this formula, one built by analogy with a form of Ca₂UO₅, in space group P2_1/c, lies 6 meV per atom below the crystal."]}, "run_times": {"this_property": ["Our DFT code, r²SCAN single point with density of states, 2 runs (16 atoms, 100 k-points, 1,152-point k-mesh for the density of states): 22 to 31 s each on 16 vCPUs (AMD EPYC).", "Of these, the runs added for the analysis of the shells (methods run: r²SCAN) used 5.9 vCPU-minutes.", "Of these, the runs added for the analysis of the band edges (methods run: r²SCAN) used 8.3 vCPU-minutes.", "A calculation may also rest on runs that weren't added for it."]}}